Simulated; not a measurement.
{"material": "amorphous Si₁₅Se₈₅", "nominal_atomic_percent": {"Se": 85.0, "Si": 15.0}, "how_its_cells_were_made": "A learned potential (a NEP) cooled 6 melts of about 100 atoms (starting temperature 1200 K) at 0.7 K/ps, under 0.3 GPa, and another, PET-MAD, annealed them. VASP, in r²SCAN+rVV10 without spin, then relaxed each glass's atoms and volume at 0 K. The melts were cooled under a load, which was chosen to bring six trial glasses near their measured densities. So fast a quench leaves more disorder than a real glass has, and the composition may really crystallise or unmix.", "cell": "Number 2 of 6. One cell's values scatter about the glass's.", "atoms_in_the_cell": {"Se": 85, "Si": 15}, "structure": {"method": "A learned potential's quench, last relaxed in r²SCAN+rVV10 by our DFT code.", "cubic_cell_side_angstrom": 14.647, "positions_angstrom": {"Se": [[5.2, 10.1, 2.99], [11.71, 8.93, 3.55], [10.95, 1.08, 0.84], [5.0, 7.32, 6.26], [8.09, 12.34, 8.52], [14.54, 6.2, 7.5], [0.17, 13.25, 8.49], [1.08, 7.14, 11.9], [4.78, 3.76, 4.3], [2.74, 3.44, 13.61], [0.66, 2.35, 13.9], [2.89, 1.46, 6.15], [10.16, 2.64, 8.52], [5.38, 1.97, 1.24], [0.34, 9.23, 5.31], [7.11, 5.75, 13.44], [4.18, 12.42, 8.24], [11.98, 8.57, 11.43], [14.01, 7.1, 5.36], [0.34, 13.43, 4.39], [3.15, 4.83, 7.72], [6.67, 8.88, 0.08], [7.24, 7.82, 5.49], [14.09, 11.27, 12.42], [6.23, 9.06, 9.2], [13.19, 0.41, 11.54], [4.85, 5.93, 13.31], [14.3, 10.41, 1.83], [0.12, 9.55, 9.01], [11.33, 4.41, 5.52], [11.09, 9.7, 5.65], [11.66, 11.4, 9.34], [14.02, 6.98, 1.13], [7.55, 5.72, 4.67], [7.5, 3.46, 12.73], [0.93, 4.17, 7.12], [3.72, 12.48, 5.87], [9.86, 7.97, 2.45], [11.5, 12.91, 3.31], [4.36, 6.37, 10.91], [8.72, 0.41, 1.3], [13.53, 5.83, 13.8], [2.58, 12.28, 1.96], [1.38, 12.44, 11.74], [6.72, 12.5, 0.06], [8.61, 11.28, 2.71], [12.09, 3.51, 7.54], [13.12, 1.81, 3.72], [6.01, 3.38, 9.68], [7.08, 5.84, 2.33], [2.39, 9.14, 4.17], [5.94, 12.5, 5.19], [6.53, 14.58, 6.18], [4.49, 0.4, 2.77], [8.72, 10.16, 11.64], [10.23, 5.63, 2.63], [12.42, 3.96, 0.03], [1.18, 5.11, 10.63], [9.67, 3.86, 11.95], [4.76, 6.33, 2.19], [7.92, 0.93, 10.63], [10.92, 2.57, 4.13], [11.92, 14.24, 6.56], [11.33, 7.92, 7.24], [1.57, 2.47, 2.64], [4.31, 1.71, 13.83], [4.66, 9.3, 7.38], [1.85, 8.76, 10.41], [9.57, 4.59, 9.73], [2.83, 8.85, 0.37], [0.88, 4.54, 3.59], [8.73, 13.74, 11.92], [5.73, 0.26, 10.04], [9.43, 8.37, 8.55], [1.8, 1.32, 10.47], [6.29, 5.78, 9.83], [14.05, 13.91, 0.64], [13.82, 0.56, 7.55], [5.14, 9.5, 11.17], [10.71, 12.21, 14.49], [1.4, 6.13, 1.94], [10.27, 4.8, 0.43], [6.34, 3.12, 7.36], [5.46, 11.92, 11.19], [13.74, 4.0, 10.76]], "Si": [[1.9, 10.08, 2.1], [10.42, 9.67, 10.17], [4.24, 3.29, 6.46], [11.86, 13.67, 1.19], [0.41, 14.14, 10.56], [13.26, 10.26, 10.55], [3.37, 2.01, 3.96], [0.05, 2.13, 11.71], [7.74, 12.03, 10.76], [6.19, 13.57, 8.2], [8.79, 12.8, 0.97], [6.79, 10.7, 1.47], [0.34, 12.57, 2.25], [4.86, 8.46, 1.4], [12.87, 14.32, 4.49]]}}, "density": {"method": "The volume that VASP's r²SCAN+rVV10 gave after the learned potential's quench.", "known_error": "It was about 4% under the measured density in 32 chalcogenide glasses and films.", "g_per_cm3": 3.77}, "thermal_conductivity": {"method": "Calculated by the harmonic theory of Allen and Feldman, in r²SCAN+rVV10 without spin, by our plane-wave PAW DFT code. That relaxed the cell's atoms again at its volume, to 0.003 eV/Å, and found its force constants by perturbation theory, at 300 eV and Γ. They were interpolated to 4×4×4 wavevectors, with the long-ranged forces of the Born charges. A mode's diffusivity sums its couplings to the others by the heat flux, and we gave that sum's delta function a Gaussian's standard deviation of 0.4 meV, which is four spacings of the lower half of the modes. The modes have Bose–Einstein statistics, and the structure is frozen at every temperature. Anharmonicity, the long free paths of sound waves, any electrons' heat and a film's interfaces are left out.", "known_error": "It usually reads low, and it failed its check on changes. For about 35 chalcogenide glasses and films at room temperature, it gave a median of about 0.75 of the measured value, and 0.6 to 1.15 for eight in ten. Most bulk selenides read about 0.7, as did Ge₂Sb₂Te₅, the best-measured film, while one laboratory's films and two Te-rich glasses mostly read high. It followed the changes among bulk Ge–Ga–Se glasses, but among like tellurides it did worse than assuming none. Other temperatures are unchecked, and many such glasses soften or crystallise below 600 K.", "at_300_k_w_per_m_k": 0.126, "along_x_y_and_z_at_300_k_w_per_m_k": [0.134, 0.129, 0.115], "by_temperature_w_per_m_k": {"100 K": 0.113, "150 K": 0.119, "200 K": 0.123, "250 K": 0.125, "300 K": 0.126, "400 K": 0.127, "500 K": 0.128, "600 K": 0.129}}, "dielectric_response": {"method": "Perturbation theory in r²SCAN+rVV10 by our DFT code, on one shifted k-point, with the ions' part from the harmonic modes at Γ. One soft mode can dominate that part in a cell.", "known_error": "These weren't checked against measurements, and defect levels in a quenched cell's gap can inflate them. In 99 chalcogenide cells the electronic constant was a median 6% above that of a method in VASP, and the static one 9%.", "electronic_dielectric_constant": 5.9, "static_dielectric_constant": 7.5, "mean_born_charges_e": {"Se": -0.4, "Si": 2.27}}, "run_times": ["r²SCAN+rVV10 relaxation, perturbation theory with a field and Allen–Feldman sums in our DFT code (100 atoms): 1,047 s on 16 vCPUs (AMD EPYC)."]}